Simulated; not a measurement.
{"step": "the O vacancy + H₂ → 2 H on its cations", "site": "a vacancy of O", "place": "1.5 Å into the monoclinic HfO₂ from interface 1, monoclinic HfO₂(001) under amorphous SiO₂", "stack": "monoclinic HfO₂(001) on amorphous SiO₂", "series": ["the reactions of one O vacancy (at O129, a vacancy of O) in a stack of monoclinic HfO₂(001) on amorphous SiO₂, by the reagent", "the step the O vacancy + H₂ → 2 H on its cations, at the O vacancy of monoclinic HfO₂ in a stack of monoclinic HfO₂(001) on amorphous SiO₂, by its depth at interface 1, monoclinic HfO₂(001) under amorphous SiO₂"], "model": "The clean cell has 267 atoms and is 11.5 × 11.6 Å in the plane. It repeats 13 Å of monoclinic HfO₂ and 14 Å of amorphous SiO₂, with no vacuum. The periodic stack has 13 Å of monoclinic HfO₂(001), at its own lattice, and 14 Å of amorphous SiO₂, with two abrupt interfaces and no hydrogen. The glass was melted and quenched between the crystal's faces, with springs to keep the crystal whole, on the learned potential NEP89, and then annealed on the learned potential PET-MAD, while a restraint kept the layers from polarising along the normal. This one was chosen from 8 that r²SCAN relaxed, by their energies, gaps, built-in fields and odd coordinations. r²SCAN aged it by keeping whichever of 377 local disturbances lowered it, and relaxed its atoms and its period. It is one model of many possible local structures.", "method": "Plane-wave PAW DFT in our DFT code, with waves that fade out about a cutoff of 510 eV and end at 561, the one k-point (¼, ¼, ¼) and 0.01 eV of Gaussian smearing. A model of springs sketched routes for this step, with its possible partners and the sides from which they meet. PET-MAD and another learned potential followed those, and proposed 3 routes. The meta-GGA r²SCAN took a single point at each one's top, and relaxed the ends of each, with all atoms free in a fixed lattice. It ran a climbing-image nudged elastic band of five inner images on 1 of them. The screened hybrid HSE06 then relaxed that route's ends and band again. The values in the double range-separated hybrid HISS are single points on HSE06's structures. The values in r²SCAN+rVV10 and the GGA RPBE are single points on r²SCAN's structures. The periodic images of each stage's fitted dipole are removed by this study's own model of layered dielectrics. Every functional's start, top and end were solved with a search for lower electronic states. This is one step at one site of one model, and another mechanism can be lower. The energies have no vibrations, tunnelling or temperature.", "known_errors": "Against 10 measured activation energies of H₂'s reaction with dangling bonds and of the H's loss, with zero-point terms, HSE06 was 0.35 eV off on average (16% of their size). That missed our marks, but beat predicting no change between like cases. The others' mean misses were: HISS 0.36 eV (17%), r²SCAN 0.39 eV (18%). At the Si and Ge of a channel, its barriers counted from H₂ in the gas were on average 0.33 eV too low (21%), and its energies to free an H atom 0.48 eV too high (18%). Some of the measured barriers count from H₂ dissolved in the oxide, which could move that first error by 0.1 eV (6%) either way. Those are all in Si, SiGe, SiC or SiO₂, and no other material's, passivant's or step's energy was checked. In 162 cases drawn at random, a wider search from another seed found a top over 0.1 eV lower in r²SCAN for 11, by up to 1.05 eV (65% of its barrier). In 124 cases, VASP's r²SCAN barrier on the same structures differed by 0.01 eV on average (0.9%). A site alone was relaxed once from the clean stack's structure, with no search for lower forms. ", "notes": ["In HSE06 and r²SCAN the start's H₂ is stretched, so it is bound to the site and not free.", "In HSE06 the start lies under 0.03 eV below the top, and so is hardly a minimum.", "In r²SCAN the start reacted as it relaxed, so it was relaxed again with Hf43–H268, Hf47–H268 and Hf37–H269 held apart, at about a learned potential's distance. It is no minimum, and energies that count from it depend on that distance.", "In r²SCAN the program warned that the band's barrier is doubtful.", "In r²SCAN no point of the path is higher than its start, which stands for the top.", "The two paths differ in whether Hf47–H269 changes, so some of the functionals' spread may come from that."], "conventions": "The reaction energy is the end's less the start's. Each is this route's own local minimum, with the reactants or the products side by side, and their lowest form can lie well under it. Atoms keep their numbers in the clean stack, but for added ones and the site's own H, which follow those, and z runs across the layers. Each near atom is given in one periodic image, so a bond may cross the cell's edge. An IAO charge is an atom's charge in our DFT code's intrinsic atomic orbitals.", "bonds_in_HSE06": {"broken": ["H268–H269"], "formed": ["Hf37–H269", "Hf47–H268"]}, "barrier_eV": {"HSE06": 0.01, "HISS": 0.02, "r²SCAN": 0.0, "r²SCAN+rVV10": 0.0, "RPBE": 0.0}, "reverse_barrier_eV": {"HSE06": 1.37, "HISS": 1.51, "r²SCAN": 1.38, "r²SCAN+rVV10": 1.35, "RPBE": 1.28}, "reaction_energy_eV": {"HSE06": -1.37, "HISS": -1.48, "r²SCAN": -1.38, "r²SCAN+rVV10": -1.35, "RPBE": -1.28}, "eV over the neutral site alone and H₂ in the gas": {"start": {"HSE06": -0.07, "HISS": -0.08, "r²SCAN": -0.17, "r²SCAN+rVV10": -0.27, "RPBE": 0.2}, "top": {"HSE06": -0.07, "HISS": -0.06, "r²SCAN": -0.17, "r²SCAN+rVV10": -0.27, "RPBE": 0.2}, "end": {"HSE06": -1.44, "HISS": -1.56, "r²SCAN": -1.54, "r²SCAN+rVV10": -1.62, "RPBE": -1.07}}, "agreement_of_the_functionals": {"spread_of_the_barrier": "0.02 eV, where HSE06's barrier is 0.01 eV", "all_give_the_reaction_energy_one_sign": true}, "paths": {"HSE06": {"distance_along_it_angstrom": [0.0, 0.43, 1.06, 1.53, 2.31, 2.65, 2.89], "uncorrected_energy_eV": [0.0, 0.01, -0.44, -0.91, -1.3, -1.36, -1.37], "lengths_angstrom": {"Hf37–H269": [3.75, 3.44, 2.95, 2.49, 2.07, 2.04, 2.04], "Hf43–H268": [2.06, 1.95, 1.82, 1.84, 1.93, 2.0, 2.02], "Hf47–H268": [3.23, 3.07, 3.14, 3.07, 2.43, 2.2, 2.16], "H268–H269": [0.82, 0.92, 1.57, 1.98, 1.99, 1.95, 1.95]}}, "r²SCAN": {"distance_along_it_angstrom": [0.0, 0.56, 1.08, 1.58, 2.12, 2.62, 3.11], "uncorrected_energy_eV": [0.0, -0.03, -0.23, -0.8, -1.16, -1.33, -1.38], "lengths_angstrom": {"Hf37–H269": [3.95, 3.54, 3.12, 2.66, 2.21, 2.06, 2.03], "Hf43–H268": [2.14, 1.99, 1.85, 1.82, 1.86, 1.94, 2.02], "Hf47–H268": [3.36, 3.12, 3.09, 3.12, 2.85, 2.38, 2.17], "Hf47–H269": [2.62, 2.4, 2.15, 2.09, 2.21, 2.26, 2.32], "H268–H269": [0.8, 0.88, 1.32, 1.85, 2.07, 1.97, 1.94]}}}, "hydrogen's_vibrations_in_r²SCAN": {"moving_atoms_with_all_others_held": ["H268", "H269"], "harmonic_modes_per_cm": {"start": [273, 471, 688, 801, 1229, 3452], "top": [273, 471, 688, 801, 1229, 3452], "end": [511, 780, 850, 1227, 1266, 1502], "H₂ in the gas": [4437]}, "zero_point_energy_to_add_eV": {"barrier": {"H": 0.0, "D": 0.0}, "top_over_H₂_in_the_gas": {"H": 0.15, "D": 0.11}, "reverse_barrier": {"H": 0.048, "D": 0.034}, "reaction_energy": {"H": -0.048, "D": -0.034}}}, "rates": {"about": "Estimates as (kT/h) exp(−barrier/kT), with any zero-point term above, and with no entropy or tunnelling. They are for atoms that already lie as at that end, so the supply of a reactant isn't in them. A barrier under 0.15 eV has none, nor has a path with no top between its ends, or an end that is held or that lies over a dip. The isotope ratio is from the harmonic partition functions of the modes above. An error of 0.1 eV is a factor of 18 at 125 °C, and of 6 at 400 °C.", "reverse at 125 °C": {"log10_per_second": {"HSE06": -5.0, "HISS": -6.8}, "spread_in_decades": 1.8}, "reverse at 400 °C": {"log10_per_second": {"HSE06": 2.5, "HISS": 1.5}, "spread_in_decades": 1.0}}, "electrons_in_HSE06": {"gap of monoclinic HfO₂, eV": 5.68, "start": {"iao_charges": {"H268": 0.03, "H269": -0.02, "Hf43": 1.23, "Hf47": 1.44, "Hf37": 1.37}, "localised orbitals over the valence edge of monoclinic HfO₂": [{"eV": 3.28, "spin": "both", "filling": 1.0, "largest_shares": {"H269": 0.2, "Hf43": 0.2, "Hf37": 0.13, "Hf47": 0.12}}, {"eV": 5.92, "spin": "both", "filling": 0.0, "largest_shares": {"Hf43": 0.26, "Hf37": 0.06, "H269": 0.04}}]}, "top": {"iao_charges": {"H268": -0.02, "H269": -0.07, "Hf43": 1.21, "Hf47": 1.48, "Hf37": 1.41}, "localised orbitals over the valence edge of monoclinic HfO₂": [{"eV": 3.15, "spin": "both", "filling": 1.0, "largest_shares": {"H269": 0.24, "Hf43": 0.18, "H268": 0.15, "Hf37": 0.1}}, {"eV": 5.94, "spin": "both", "filling": 0.0, "largest_shares": {"Hf43": 0.19, "Hf37": 0.06, "H269": 0.04, "Hf34": 0.04}}]}, "end": {"iao_charges": {"H268": -0.31, "H269": -0.28, "Hf43": 1.49, "Hf47": 1.57, "Hf37": 1.47}, "localised orbitals over the valence edge of monoclinic HfO₂": [{"eV": 0.87, "spin": "both", "filling": 1.0, "largest_shares": {"H268": 0.4, "H269": 0.17, "O245": 0.08, "Hf43": 0.06}}, {"eV": 5.66, "spin": "both", "filling": 0.0, "largest_shares": {"Hf43": 0.3, "H269": 0.11, "H268": 0.06, "Hf47": 0.06}}]}}, "ends_in_HSE06": {"start": [{"atom": "H268", "bonds_angstrom": {"H269": 0.82}}, {"atom": "H269", "bonds_angstrom": {"H268": 0.82, "Hf43": 2.06}, "bond_angles_degrees": [78.7]}, {"atom": "Hf43", "bonds_angstrom": {"H269": 2.06, "O93": 2.104, "O111": 2.157, "O108": 2.222, "O253": 2.262, "O133": 2.268, "O141": 2.376}}, {"atom": "Hf47", "bonds_angstrom": {"O241": 1.944, "O245": 2.025, "O138": 2.172, "O117": 2.23, "O265": 2.383, "O105": 2.487}}, {"atom": "Hf37", "bonds_angstrom": {"O89": 2.024, "O93": 2.039, "O105": 2.119, "O72": 2.138, "O116": 2.218, "O67": 2.276}}], "end": [{"atom": "H268", "bonds_angstrom": {"Hf43": 2.023, "Hf47": 2.16}, "bond_angles_degrees": [128.4]}, {"atom": "H269", "bonds_angstrom": {"Hf43": 2.019, "Hf37": 2.037, "Hf47": 2.333}, "bond_angles_degrees": [112.3, 119.7, 125.8]}, {"atom": "Hf43", "bonds_angstrom": {"H269": 2.019, "H268": 2.023, "O93": 2.099, "O108": 2.19, "O111": 2.203, "O253": 2.243, "O133": 2.298, "O141": 2.397}}, {"atom": "Hf47", "bonds_angstrom": {"O241": 1.923, "O245": 1.961, "H268": 2.16, "O138": 2.207, "H269": 2.333, "O265": 2.345, "O117": 2.501, "O105": 2.735}}, {"atom": "Hf37", "bonds_angstrom": {"O89": 2.024, "H269": 2.037, "O93": 2.073, "O105": 2.103, "O72": 2.105, "O67": 2.213, "O116": 2.229}}]}, "near_atoms_in_HSE06_angstrom": {"start": {"H269": [-0.14, 0.0, 0.32], "H268": [-0.78, 0.02, 0.83], "Hf43": [-1.71, -0.07, -1.01], "Hf47": [2.06, 1.02, -0.33], "O245": [1.73, 1.0, 1.66], "O253": [-1.45, -2.18, -0.21], "O241": [0.99, 2.64, -0.44], "O141": [-2.48, 1.72, 0.35], "O265": [2.91, -1.06, 0.43], "O145": [1.17, -2.94, 0.37], "O93": [-1.31, -1.08, -2.81], "O133": [-3.18, -0.63, 0.63], "O105": [2.48, -0.55, -2.21], "Hf37": [0.66, -0.81, -3.26], "O108": [-1.99, 1.74, -2.26], "O116": [0.91, -2.72, -2.15], "Hf41": [2.77, -2.37, -1.08], "Si171": [-2.44, -2.92, 0.86], "Si157": [-3.74, 0.86, 0.92], "O89": [0.26, 1.04, -3.98], "O111": [-3.58, -0.41, -2.03], "O138": [4.08, 1.05, 0.47], "O117": [3.29, 1.94, -1.96], "Si166": [4.17, -0.43, 1.27], "Hf31": [3.81, 0.52, -3.61], "O72": [0.59, -2.39, -4.69], "O67": [2.16, -0.36, -4.9], "Hf45": [5.18, 2.26, -0.98], "Hf32": [1.49, -4.13, -3.77], "Hf27": [1.28, 1.34, -5.88]}, "top, those over 0.1 Å from the start": {"H269": [0.0, 0.0, 0.0], "H268": [-0.66, 0.03, 0.64]}, "end, those over 0.1 Å from the start": {"H269": [0.28, 0.18, -1.63], "H268": [-0.12, 0.27, 0.28], "Hf47": [1.88, 0.99, -0.14], "O245": [1.78, 1.02, 1.82], "Hf37": [0.67, -0.83, -3.36]}}, "other_routes_in_r²SCAN": ["Its start relaxed to quite another structure."], "run_times": ["r²SCAN relaxation in our DFT code (267 atoms): 128 s on 16 vCPUs (AMD EPYC).", "r²SCAN single point with a search for lower states in our DFT code, 4 runs (266 to 268 atoms): 174 to 899 s each on 32 vCPUs (AMD EPYC, AMD EPYC 9755, Intel Xeon).", "sketches of the reaction's routes from a model of springs: 5 s on 2 vCPUs (AMD EPYC).", "searches for saddles and their ends with a learned potential, and not DFT (268 atoms): 17 s on one shared H100.", "r²SCAN single point in our DFT code, 3 runs (268 atoms): 81 to 209 s each on 16 vCPUs (AMD EPYC, AMD EPYC 9755, Intel Xeon 6975P-C).", "r²SCAN relaxation of a reaction's end in our DFT code, 9 runs (266 to 268 atoms): 217 to 1,189 s each on 16 vCPUs (AMD EPYC, Intel Xeon, Intel Xeon 6975P-C).", "search of the reaction's routes with the learned potential PET-MAD (268 atoms): 1,122 s on 16 vCPUs (Intel Xeon).", "r²SCAN elastic band in our DFT code (268 atoms): 1,674 s on 32 vCPUs (Intel Xeon).", "HSE06 relaxation in our DFT code (267 atoms): 445 s on 32 vCPUs (AMD EPYC).", "HSE06 single point with a search for lower states in our DFT code (267 atoms): 61 s on one H200.", "HSE06 relaxation of a reaction's end in our DFT code, 2 runs (268 atoms): 551 to 1,399 s each on 32 vCPUs (AMD EPYC 9755, Intel Xeon).", "HSE06 elastic band in our DFT code (268 atoms): 146 s on one H100.", "HSE06 single point with a search for lower states in our DFT code, 4 runs (266 to 268 atoms): 63 to 73 s each on one H100.", "HSE06 relaxation of a reaction's end in our DFT code (266 atoms): 21 s on one H100.", "HISS single point with a search for lower states in our DFT code, 4 runs (266 to 268 atoms): 82 to 93 s each on one H100.", "HISS single point with a search for lower states in our DFT code (267 atoms): 89 s on one H200.", "RPBE single point with a search for lower states in our DFT code, 4 runs (266 to 268 atoms): 93 to 422 s each on 32 vCPUs (AMD EPYC, AMD EPYC 9755, Intel Xeon).", "r²SCAN+rVV10 single point with a search for lower states in our DFT code, 4 runs (266 to 268 atoms): 155 to 325 s each on 32 vCPUs (AMD EPYC, Intel Xeon).", "r²SCAN displacements of hydrogen in our DFT code, 2 runs (268 atoms): 509 to 874 s each on 16 vCPUs (AMD EPYC 9R45, Intel Xeon 6975P-C)."]}